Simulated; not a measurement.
{"formula": "Bi2WO4(TeO3)2", "space_group": "C2/c", "property": "point defect", "of": {"defect": "Co on Te's site"}, "method": {"name": "r²SCAN+rVV10 supercell at one k-point, searched from several starting structures in PBEsol, corrected for its size, and set against HSE06's band edges", "program": "VASP 6.6.1, with our DFT code for the band edges and the permittivity, and pydefect 0.10.1 for the correction", "known_error": "Twenty-nine levels of Ti to Cu, nearly all in tetrahedral semiconductors, were 0.2 eV from measured ones on average, but both in gaps of over 3.5 eV were 0.8 too high; formation energies were 0.5 eV off for Schottky and Frenkel pairs, nearly all in halides, and a like calculation of neutral oxygen vacancies was 0.8 eV off."}, "notes": ["Charges from +3 to −3 were calculated, in a supercell of 90 atoms whose images lie 10.4 Å apart. There, at one mean-value k-point, away from Γ, VASP relaxed 36 defect structures with PBEsol, and then, with r²SCAN+rVV10, the best at each charge that the defect held. A relaxation stops, often at its first step in the second functional, once it is predicted to gain under 4 meV more in the first or 8 meV in the second, and that gain is counted. One that runs out of steps may have up to 50 meV left. The size correction (after Kumagai and Oba) uses a static permittivity of 17 to 32 by axis.", "Only the nearest neighbours are listed, so longer bonds may be left out. In such a compound of Bi and W, HSE06's gap may be too wide as well as too narrow, and the levels' depths err with it. The edges' error also passes into the formation energies of charged states, and of those with a shallow or localised carrier.", "The remaining notes are on the crystal's structure and ground state.", "Without spin–orbit coupling, a wide gap in r²SCAN+rVV10 of an oxide of Bi is typically within about 10% of the measured edge of absorption.", "With spin–orbit coupling a gap in r²SCAN+rVV10 is usually too narrow, so it needn't be nearer the real one than the gap without."], "caution": "Some of these results are doubtful; see the notes after them.", "values": {"host_band_gap_eV": 3.9, "stable_charges": [1, 0, -1, -2], "further_charges_may_be_stable": true, "transition_levels": [{"charges": "+1/0", "above_valence_band_eV": 0.53, "below_conduction_band_eV": 3.38}, {"charges": "0/-1", "above_valence_band_eV": 1.05, "below_conduction_band_eV": 2.85}, {"charges": "-1/-2", "above_valence_band_eV": 2.12, "below_conduction_band_eV": 1.78}], "formation_energy_with_fermi_level_at_valence_band_top_eV": {"+1": 2.38, "0": 2.91, "-1": 3.96, "-2": 6.08, "-3": 10.17}, "formation_energy_with_fermi_level_in_mid_gap_eV": 2.01, "growth_for_these_energies": {"favours_the_defect": "most", "chemical_potentials_from_elements_at_0_K_eV": {"Co": -1.63, "Te": -0.95}, "in_equilibrium_with": ["solid Bi₂WO₆ from the Materials Project", "solid Co₃O₄ from the Materials Project", "solid BiCoTeO₆ from Alexandria", "solid Bi₂W₃O₁₀(TeO₃)₂ from the Materials Project"]}, "unpaired_electrons": {"+1": 4, "0": 5, "-1": 4, "-2": 3}, "capture_of_a_carrier": {"charge_before": -2, "captures": "hole", "zero_phonon_line_eV": 2.12, "relaxation_energy_eV": 0.79, "mean_phonon_energy_meV": 61, "huang_rhys_factor": 13.0, "classical_barrier_to_nonradiative_capture_eV": 0.55, "emission_peak_if_radiative_eV": 1.33, "emission_width_at_300_K_eV": 0.57}}, "structure": {"cell": {"a": 12.478, "b": 5.584, "c": 12.224, "beta": 91.19}, "sites": [["Bi", "8f", 0.0921, 0.2443, 0.0463], ["W", "4e", 0, 0.8142, 0.25], ["Te", "8f", 0.1928, 0.2682, 0.3581], ["O", "8f", 0.0021, 0.0961, 0.8998], ["O", "8f", 0.0761, 0.3942, 0.4383], ["O", "8f", 0.1101, 0.3849, 0.7409], ["O", "8f", 0.1156, 0.1096, 0.2453], ["O", "8f", 0.2186, -0.0024, 0.4499]], "relaxed_in": "r²SCAN+rVV10", "starting_structure": "a calculated one from the Materials Project"}, "ground_state": {"method": "r²SCAN+rVV10", "program": "our DFT code", "energy_above_hull_meV_per_atom": 0, "magnetic_order": "none"}, "notes_on_the_results": {"notes": ["Aligned by the mean electrostatic potential, HSE06's valence-band top lies 0.50 eV below r²SCAN+rVV10's, and its conduction-band bottom 0.35 eV above r²SCAN+rVV10's, whose gap is 3.06 eV with the supercell's settings. These values leave out spin–orbit coupling, which narrows the ground state's gap by 0.27 eV. Unless it is said below, a deep level stays put while those edges move, so its depth changes by that edge's shift.", "It isn't clear whether one of its orbitals shifts with a band edge from r²SCAN to HSE06, which leaves its level (+2/+1) unsettled.", "At a charge of −1, with four unpaired electrons and 77% of the atoms' spin on one Co, it has 4 O at 1.78 to 2.04 Å, where Te had 3 O at 1.90 Å, and lies 0.8 Å off the site. At a charge of −2, with three unpaired electrons and 90% of the atoms' spin on one Co, it has 4 O at 1.91 to 2.20 Å, where Te had 3 O at 1.90 Å, and lies 0.7 Å off the site. At a charge of 0, with five unpaired electrons and 65% of the atoms' spin on one Co, it has 4 O at 1.78 to 1.97 Å, where Te had 3 O at 1.90 Å, and lies 0.9 Å off the site. At a charge of +1, with four unpaired electrons and 62% of the atoms' spin on one Co, it has 4 O at 1.70 to 2.07 Å, where Te had 3 O at 1.90 Å, and lies 0.8 Å off the site. At a charge of +2, with one unpaired electron and 36% of the atoms' spin on one Co, it has 4 O at 1.64 to 1.77 Å, where Te had 3 O at 1.90 Å, and lies 1.1 Å off the site.", "At a charge of +3 it or the atoms near it can rearrange, but the best such structure that was found misses being stable by 0.01 eV where it comes nearest: it has 4 O at 1.59 to 1.79 Å, where Te had 3 O at 1.90 Å, and lies 1.1 Å off the site, and one O atom has moved 2.0 Å off its site.", "At a charge of −2 the defect can capture a hole from the valence-band top, which frees 2.12 eV. The atoms then move, by 3.1 amu^½ Å in mass-weighted distance, and give 0.79 eV to phonons, so the emission peaks at 1.33 eV. Of that relaxation, 0.23 eV is the correction for the cell's size, mostly for the ions' polarisation beyond it. The motion and its forces are only those within the cell. By the forces that set off that motion, the phonons' mean energy is 61 meV, and so the Huang–Rhys factor is 13. That makes the band 0.52 eV wide at half its height in the cold, and 0.57 eV at 300 K. The two states' parabolas cross 0.55 eV up, which is the classical barrier to capture without light. Any error in HSE06's gap passes into these energies. Stiff modes rule the phonons' mean energy, so the Huang–Rhys factor is a lower bound. This isn't the light of a transition within Co's own d or f shells, which wasn't calculated. In our tests in GaN, this method's emission peaks were 0.15 to 0.9 eV too low.", "Where Co has a partly filled d or f shell, its levels are less sure, since r²SCAN misplaces such a shell. At a charge of −3 a state with four unpaired electrons lay lowest in PBEsol, but had some of its charge in a band. So the one that was kept, with two unpaired electrons, may be an excited state, and that charge more stable than it seems.", "The energy at a charge of +2 turns on whether one of its orbitals shifts with a band edge from r²SCAN to HSE06, so neither that nor its levels are settled. Whether a charge more positive than +1 is stable isn't known, since that turns on an energy that this method can't give.", "These numbers aren't settled, and are only for information. With the Fermi level at the valence-band top, the formation energy came out at 1.92 eV at a charge of +3 and 1.91 eV at +2. Counted from the valence-band top, the runs put the level (+2/+1) at 0.47 eV.", "O₂ is taken as no richer than at 1000 K and 1 bar, and all else is at 0 K. With the Fermi level less than 0.86 eV below the conduction-band bottom its energy is below zero, so it would form until it had pushed the Fermi level back.", "The remaining notes are on the crystal's structure and ground state.", "The ground state's band edges weren't searched for again with spin–orbit coupling, so its gap with that may be too wide."]}, "run_times": {"this_property": ["Our DFT code, r²SCAN single point (30 atoms, 24 k-points): 17 s on 4 vCPUs (AMD EPYC).", "Our DFT code, r²SCAN single point (30 atoms, 108 k-points): 17 s on 16 vCPUs (AMD EPYC).", "Our DFT code, r²SCAN single point with band energies, 2 runs (30 atoms, 24 k-points): 10 s (bands at 44 k-points) and 10 s (bands at 12 k-points) on 16 vCPUs (AMD EPYC).", "Our DFT code, HSE06 single point with band energies (30 atoms, 24 k-points, bands at 1 k-point): 2.9 min on 16 vCPUs (AMD EPYC).", "Our DFT code, r²SCAN single point with band energies (30 atoms, 60 k-points, bands at 4 k-points): 19 s on 16 vCPUs (Intel Xeon).", "Our DFT code, r²SCAN DFPT Γ-point phonons, permittivity and Born charges with their ground state (30 atoms, 24 k-points, further k-points of its own for the field's response): 1.8 min on 16 vCPUs (Intel Xeon).", "pydefect, finite-size charge corrections, 41 runs: 2 to 3 s each on 4 vCPUs, summing to 84 s.", "Its runs, timed or not, include those on the perfect crystal, and any on an element, but not those behind its hull of competing phases."]}}